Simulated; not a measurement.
{"formula": "Na2PbInF8", "space_group": "Pmmm", "property": "relaxed structure and formation energy", "method": {"name": "r²SCAN", "program": "dft", "known_error": "On oxides and halides in our tests, it missed measured formation enthalpies by 0.07 eV per atom and volumes by 1% on average. Its competing phases and elements may have used any of our builds. Put on one zero, their energies agreed within 0.13 meV per atom in nine of ten, but about one magnetic run in fifty ended in another state."}, "notes": ["A learned potential took the relaxation's first steps, and DFT finished it. No distortion of lower symmetry was looked for, except any that an order of spins or orbitals brings, so the crystal may be unstable against one.", "The values with spin–orbit coupling rest on a further run, with no atom moved. All the others leave it out. In our tests on four compounds of Pb, formation energies lay 0.12 eV per atom below measured enthalpies on average without the coupling, and 0.03 below with it.", "The hull is built from a list of measured and predicted phases of these elements, in the same method. Most of those were relaxed by a learned potential and then loosely by DFT, which in a few left the potential's cell as it was.", "Without spin–orbit coupling, which lowers free atoms of Tl, Pb, Bi and Po, the cohesive energy is too high.", "The states at the Fermi level are averaged over about 0.1 eV.", "A label such as F1 counts that element's sites, in the structure's order.", "The formation energy is relative to bcc Na, fcc Pb, tetragonal In and F₂ molecules.", "Our list of phases has no other structure of this formula, so none was compared."], "caution": "Some of these results are doubtful; see the notes after them.", "structure": {"cell": {"a": 3.786, "b": 5.438, "c": 7.538}, "sites": [["Na", "2q", 0, 0, 0.2639], ["Pb", "1f", 0.5, 0.5, 0], ["In", "1h", 0.5, 0.5, 0.5], ["F", "2m", 0, 0.2617, 0], ["F", "2n", 0, 0.2765, 0.5], ["F", "4v", 0.5, 0.2665, 0.2642]], "relaxed_in": "r²SCAN", "before_relaxation": {"source": "a calculated one from the Alexandria database", "space_group": "Pmmm", "cell": {"a": 3.85, "b": 5.55, "c": 7.657}, "sites": [["Na", "2q", 0, 0, 0.2639], ["Pb", "1f", 0.5, 0.5, 0], ["In", "1h", 0.5, 0.5, 0.5], ["F", "2m", 0, 0.2634, 0], ["F", "2n", 0, 0.277, 0.5], ["F", "4v", 0.5, 0.2677, 0.2639]]}}, "values": {"formation_energy_eV_per_atom": -2.682, "energy_above_hull_meV_per_atom": 58, "cohesive_energy_eV_per_atom": 3.88, "band_gap_eV": 0.0, "states_at_fermi_level_per_eV_per_atom": 0.1, "unenhanced_sommerfeld_coefficient_mJ_per_K2_per_mol_of_atoms": 0.24, "density_g_per_cm3": 5.56, "volume_Å3_per_atom": 12.93, "magnetic_order": "none", "formation_energy_with_spin_orbit_eV_per_atom": -2.652, "band_gap_with_spin_orbit_eV": 0.0, "states_at_fermi_level_with_spin_orbit_per_eV_per_atom": 0.1, "dimensions_of_bonding": 3, "is_polar": false, "nearest_neighbours_Å": {"In–F": 2.18, "Pb–F": 2.29, "Na–F": 2.33}, "neighbours": {"Na": "8 F (2 at 2.33, 4 at 2.38 and 2 at 2.45 Å) [NaF₈ cube]", "Pb": "8 F (4 at 2.29 and 4 at 2.36 Å) [PbF₈ cube]", "In": "8 F (4 at 2.18 and 4 at 2.25 Å) [InF₈ cube]", "F1": "2 Pb at 2.29 Å and 2 Na at 2.45 Å", "F2": "2 In at 2.25 Å and 2 Na at 2.33 Å", "F3": "1 In at 2.18 Å, 1 Pb at 2.36 Å and 2 Na at 2.38 Å"}, "shortest_distances_of_other_pairs_Å": {"Na–Na": 3.56, "Na–In": 3.76, "Pb–In": 3.77, "Pb–Pb": 3.79, "In–In": 3.79, "Na–Pb": 3.86}, "lowest_mixture_of_other_formulas": [{"formula": "Na2PbF6", "space_group": "P4_2/mnm", "share_of_atoms": 0.375, "formation_energy_eV_per_atom": -2.577, "structure_is_by_analogy": true}, {"formula": "NaInF4", "space_group": "P2_1", "share_of_atoms": 0.312, "formation_energy_eV_per_atom": -2.9, "structure_is_from": "our own calculations"}, {"formula": "Pb2InF7", "space_group": "P2_1/c", "share_of_atoms": 0.208, "formation_energy_eV_per_atom": -2.689, "structure_is_from": "the Materials Project"}, {"formula": "Na3InF6", "space_group": "P2_1/c", "share_of_atoms": 0.104, "formation_energy_eV_per_atom": -2.945, "structure_is_from": "the Materials Project"}], "energy_above_that_mixture_meV_per_atom": 58}, "notes_on_the_results": {"notes": ["Through its 8 F, Na shares edges with 4 Na, 4 Pb and 4 In. Through its 8 F, Pb shares edges with 8 Na, 2 Pb and 2 In. Through its 8 F, In shares edges with 8 Na, 2 Pb and 2 In.", "No moments survive from a start with parallel spins.", "Its Fermi level lies about 1.0 eV above a gap of about 1.0 eV, with 1 electron between them for every 12 atoms, and about 0.6 eV below a gap of about 2.9 eV, with 1 hole between them for every 12 atoms.", "In our runs, under 1% of the halogen-rich crystals that began from a measured structure were metals without moments. So the real crystal may distort, split its valences or take moments, and have a gap, though HSE06 seldom opened one in such a metal's own structure."]}, "run_times": {"relaxation_and_ground_state": ["The learned potential PET-MAD, first guess at the structure, which DFT may not use (12 atoms): 12 s on 4 vCPUs (AMD EPYC).", "r²SCAN single point, 4 runs (12 atoms): from 7 s (180 k-points, light settings) to 17 s (560 k-points) on 4 vCPUs (Intel Xeon), summing to 45 s.", "r²SCAN relaxation (12 atoms, 240 k-points, 6 steps): 12 s on 16 vCPUs (Intel Xeon).", "r²SCAN single point with band energies (12 atoms, 320 k-points, bands at 250 k-points): 14 s on 16 vCPUs (Intel Xeon).", "r²SCAN single point with density of states (12 atoms, 128 k-points, 1,024-point k-mesh for the density of states): 14 s on 16 vCPUs (Intel Xeon).", "r²SCAN+SOC single point with density of states (12 atoms, 128 k-points, 1,024-point k-mesh for the density of states): 44 s on 16 vCPUs (Intel Xeon).", "Together these used 26 vCPU-minutes."]}}